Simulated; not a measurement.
{"defect": "a dangling bond on Si, backed by two Si and one O", "passivant": "S", "place": "0.6 Å into the Si from interface 1, the upper (001) face of Si under SiO₂", "stack": "HfO₂/SiO₂ on Si(001)", "series": ["one dangling bond's passivants (at H102, a dangling bond on Si, backed by two Si and one O) in a stack of HfO₂/SiO₂ on Si(001), by the passivant", "S on the dangling bonds in a stack of HfO₂/SiO₂ on Si(001)", "S, at the dangling bond that H102 leaves in a stack of HfO₂/SiO₂ on Si(001), and in stacks of the same bonding, by the channel's share of Ge"], "model": "The clean cell has 289 atoms and is 10.9 × 10.9 Å in the plane. It repeats 16 Å of Si, 6 Å of amorphous SiO₂, 10 Å of amorphous HfO₂ and 6 Å of amorphous SiO₂, with no vacuum. The cell is a periodic stack of 16 Å of Si(001), at its own r²SCAN lattice in the plane, and 10 Å of amorphous HfO₂, of about 9.5 g/cm³, with 6 Å of amorphous SiO₂ between them on each side. The channel's two faces have 24 Si–O and 4 Si–H bonds, and 2 Si–Si between their own atoms. The film has just enough oxygen to close every shell. The learned potentials NEP89 and PET-MAD melted the film and cooled it over about 160 ps, with restraints that kept the faces' chosen bonds, the layers and a small dipole, and kept it from crystallising. It was chosen from several such quenches for a clean gap and a weak field in the channel, in r²SCAN. r²SCAN made and undid 24 defects in it, to let it settle, and relaxed its atoms and its period. A real interface has many local structures, and this is only one model.", "method": "Plane-wave PAW DFT in our DFT code, with waves that fade out about a cutoff of 510 eV and end at 561, the one k-point (¼, ¼, ¼) and 0.01 eV of Gaussian smearing. The meta-GGA r²SCAN and the screened hybrid HSE06 each relaxed all the atoms, at a fixed lattice. The learned potential PET-MAD, which knows no charge, relaxed 12 starts of the bare defect and 40 with the passivant, and proposed their forms. Rough neutral single points, and then the relaxed states' orbitals, suggested which charges could be stable with the Fermi level between about -1.6 and 2.7 eV on HSE06's scale below. No charge past ±4 was tried, nor past ±2 in a cell that differs from the clean one only by an O atom or an added H. r²SCAN relaxed the likeliest forms, and any that were built by rule, with the charge +1, 0 or −1 when bare and +2, +1, 0 or −1 with the passivant. In each charge that the passivated one held, it also relaxed any new form among the lowest two that another learned potential found from those forms and 32 or more distortions. For the passivated defect that search had two rounds, whose starts and forms are counted together, repeats included. The second had more and other distortions, and handed up to twice as many forms to r²SCAN. HSE06 relaxed the lowest of them, and further starts. Each charge's lowest state was then solved again with a free spin and a search for lower electronic states. A charge counts only if it stays at the defect, and its periodic images are removed by this study's own solution of Komsa and Pasquarello's model for layered dielectrics. The single points are only of the charges that HSE06 holds. So small a cell can't show a shallow level. A layer's band edges are calculated apart, in the same functional on a k-mesh, and lined up by the potential at its inner atoms. They are the bulk material's, and lack a thin layer's confinement, though a monolayer's are those of the lone sheet. A crystal's have r²SCAN's shift from spin–orbit coupling, which nothing else has, and a glass's lie in the tails of its bands. No energy has vibrations or temperature.", "known_errors": "Against 10 measured activation energies of H₂'s reaction with dangling bonds and of the H's loss, with zero-point terms, HSE06 was 0.35 eV off on average (16% of their size). That missed our marks, but beat predicting no change between like cases. The others' mean misses were: HISS 0.36 eV (17%), r²SCAN 0.39 eV (18%). At the Si and Ge of a channel, its barriers counted from H₂ in the gas were on average 0.33 eV too low (21%), and its energies to free an H atom 0.48 eV too high (18%). Some of the measured barriers count from H₂ dissolved in the oxide, which could move that first error by 0.1 eV (6%) either way. Those are all in Si, SiGe, SiC or SiO₂, and no other material's, passivant's or step's energy was checked. r²SCAN's anharmonic X–H stretches were on average 2.6% from 12 measured ones, some of them on free surfaces. That failed our check, as it did no better between like cases than predicting no change. Against 10 measured levels of dangling bonds at Si and SiC under SiO₂, HSE06 was 0.58 eV off on average (28% of the gap). That failed our check, as it did no better between like cases than predicting no change. On Si its +1/0 levels were on average 0.31 eV too low (28%), and its 0/−1 levels 0.13 eV too high (12%). On SiC those of a C adatom over a second-layer C, which may not be the measured centre, were 2.01 eV too high (62%). Against 46 measured levels of main-group defects in bulk crystals, placed in the middle of such stacks' channels, HSE06 gave a value for 43, and was 0.13 eV off on average (7% of the gap). That missed our marks, but beat predicting no change between like cases. Against 24 measured levels of transition metals placed likewise, HSE06 was 0.18 eV off on average (13% of the gap). That passed our check. Against 9 measured levels in insulators, which are less surely assigned, HSE06 gave a value for 7, and was 0.54 eV off on average (8% of the insulator's calculated gap), mostly too low. That missed our marks, but beat predicting no change between like cases. Against 36 measured valence offsets at insulators, HSE06 was 0.73 eV off on average (36% of their size), mostly too low. That missed our marks, but beat predicting no change between like cases. HSE06's isotropic hyperfine couplings were a median of 22% from 9 measured ones. That missed our marks, but beat predicting no change between like cases. This stack's HSE06 barrier for holes from Si into amorphous SiO₂, as a mean over its interfaces, is 0.61 eV (14%) under the median of 4 laboratories' measurements. This stack's HSE06 barrier for holes from amorphous HfO₂ into amorphous SiO₂, as a mean over its interfaces, is 0.54 eV (53%) under the median of 2 laboratories' measurements. This stack's HSE06 barrier for electrons from the valence edge of Si into amorphous SiO₂, as a mean over its interfaces, is 0.63 eV (15%) under the median of 2 laboratories' measurements. A 4×4 k-mesh moved r²SCAN's formation energies of seven defects by up to 0.03 eV (about 1%) in a stack on Si that is 12 Å wide, and a Si vacancy's by 0.18 eV (about 5%) in one of 11 Å. The search for forms had one round unless the method says two, and it can miss a lower one, above all in a glass. After one round, a harder search put some charge over 0.1 eV lower in r²SCAN in 18 of 70 random defects, by 0.55 eV on average (19% of those formation energies) and up to 1.3. After two, a third round did so in 8 of 50 others, by 0.47 eV on average (23% of those formation energies) and up to 1.0. A state with fewer than two unpaired electrons had our DFT code's light search for lower electronic states, and its standard one lowered none of 180 such states. In 139 defects, VASP's r²SCAN levels on the same structures differed by 0.02 eV on average (0.8% of the first layer's HSE06 gap). In 73 cases drawn at random, a wider search from another seed found a passivated form over 0.1 eV lower in r²SCAN for 21, by up to 3.44 eV (74% of its binding energy). In 69 cases, VASP's r²SCAN binding energy on the same structures differed by 0.03 eV on average (0.5%).", "notes": ["The stack was built round an H atom at this site, so a larger passivant may have less room than one that was there as the insulator grew.", "In each charge the search preferred forms in which the passivant stays as a cap on that atom. One with other bonds can be lower.", "In HSE06 the passivant isn't only a cap, as it also bonds to other atoms: in charge +1, Si88 and Si96; in charge 0, Si92. Such a charge's energies aren't those of one bond.", "At a level outside the gap of Si, one of the two charges would in time give its carrier to those bands. It stays at the defect here, since this thin cell's gap is wider or its own atoms hold it.", "With the passivant: In r²SCAN charge +1 lies 1.10 eV lower, by its relaxation alone, once the defect has moved to a site nearby, which isn't counted here.", "With the passivant: In charge 0 the atoms ended in different forms in HSE06 and r²SCAN, so part of their difference is one of structure.", "With the passivant: In HSE06's charge 0 the defect's rebonding has left Si93 short of a bond, about 6 Å away and 0.5 Å into the Si from interface 1, the upper (001) face of Si under SiO₂. In charge 0 an unpaired electron is centred there. A carrier on such an atom counts as staying at the defect, but the place given and the model of the images don't follow it there. "], "conventions": "Edges, levels and orbitals count from each functional's own valence edge of Si, where that layer comes nearest to the bare defect. A built-in field makes that edge vary with depth, which moves any energy that changes the charge. A binding energy is what it takes to remove the passivant, and a reaction energy is negative where passivation gives energy off. A solid element has its r²SCAN structure, a dense k-mesh, and no spin unless it's Cr, Mn, Fe, Co or Ni. An energy at an edge or at mid-gap has the Fermi level there in Si, and each defect in its lowest held charge. Atoms keep their numbers in the clean stack, added ones follow those, and z runs across the layers. Each near atom is at its periodic image nearest the defect, so a bond may cross the cell's edge. An IAO charge is an atom's charge in our DFT code's intrinsic atomic orbitals.", "band_edges_eV": {"HSE06": {"Si": {"valence": 0.0, "conduction": 1.13}, "amorphous SiO₂": {"valence": -3.96, "conduction": 3.52}, "amorphous HfO₂": {"valence": -3.2, "conduction": 2.36}}, "HISS": {"Si": {"valence": 0.0, "conduction": 1.41}, "amorphous SiO₂": {"valence": -4.45, "conduction": 4.1}, "amorphous HfO₂": {"valence": -3.63, "conduction": 2.73}}, "TASK": {"Si": {"valence": 0.0, "conduction": 1.0}, "amorphous SiO₂": {"valence": -3.73, "conduction": 4.77}, "amorphous HfO₂": {"valence": -2.93, "conduction": 2.39}}, "r²SCAN": {"Si": {"valence": 0.0, "conduction": 0.76}, "amorphous SiO₂": {"valence": -3.36, "conduction": 3.0}, "amorphous HfO₂": {"valence": -2.68, "conduction": 1.77}}, "G₀W₀ from HSE06, in the bulk crystal, on HSE06's scale, with no like correction to the defect's levels": {"known_error": "G₀W₀'s edges aren't shown to be better than the hybrids'. It has no vertex terms or vibrations, its gap of Si is 1.41 eV, or 26% over the 1.12 measured at room temperature, and a start from r²SCAN made seven crystals' gaps 6 to 15% narrower.", "Si": {"valence": -0.55, "conduction": 0.86}}}, "binding_energy_eV": {"against a free S atom": {"with both in charge +1": {"HSE06": 2.71, "HISS": 2.64, "r²SCAN": 2.86}, "with both in charge 0": {"HSE06": 3.42, "HISS": 3.45, "r²SCAN": 3.73}, "with both in charge −1": {"HSE06": 4.35, "HISS": 4.43, "r²SCAN": 4.57}, "at the valence edge": {"HSE06": 3.02, "HISS": 2.95, "r²SCAN": 3.61}, "at mid-gap": {"HSE06": 3.56, "HISS": 3.45, "r²SCAN": 3.88}, "at the conduction edge": {"HSE06": 4.12, "HISS": 4.15, "r²SCAN": 4.26}}}, "reaction_energy_at_mid-gap_eV": {"exchanging atoms with orthorhombic S₈": {"HSE06": -0.72, "HISS": -0.76, "r²SCAN": -0.94}, "from H₂S, giving off H₂": {"HSE06": -0.29, "HISS": -0.26, "r²SCAN": -0.65}}, "effect on the gap of Si": {"bare, it has a deep level in the gap; with the passivant, it has a deep level in the gap": ["HSE06", "HISS", "TASK", "r²SCAN"]}, "lowest_held_charges_as_the_Fermi_level_rises_through_that_gap": {"bare": {"HSE06": ["+1", "0"], "HISS": ["+1", "0"], "TASK": ["+1", "0"], "r²SCAN": ["+1", "0"]}, "passivated": {"HSE06": ["0", "−1"], "HISS": ["0", "−1"], "TASK": ["0", "−1"], "r²SCAN": ["0", "−1"]}}, "charge_transition_levels_eV": {"bare": {"+1/0": {"HSE06": 0.4, "HISS": 0.5, "TASK": 0.17, "r²SCAN": 0.11}, "0/−1": {"HSE06": 1.35, "HISS": 1.69, "TASK": 1.27, "r²SCAN": 1.07}}, "passivated": {"+1/0": {"HSE06": -0.31, "HISS": -0.31, "TASK": -0.9, "r²SCAN": -0.75}, "0/−1": {"HSE06": 0.42, "HISS": 0.72, "TASK": 0.16, "r²SCAN": 0.22}}}, "agreement_of_the_functionals": {"spread_of_the_binding_energy_at_mid-gap": "0.43 eV, or 12% of HSE06's binding energy", "all_give_the_reaction_with_the_elements_one_sign": true}, "bare_at_mid-gap_in_HSE06": [{"charge": "0", "net_spin_moment_mu_B": 1, "atoms": [{"atom": "Si91", "bonds_angstrom": {"O97": 1.659, "Si81": 2.315, "Si88": 2.324}, "bond_angles_degrees": [107.5, 107.9, 112.8], "iao_charge": 0.52, "iao_charge_in_the_clean_stack": 0.67}], "largest_move_of_a_host_atom_angstrom": {"within 5 Å": 0.06, "beyond": 0.03}, "hirshfeld_spins": {"Si91": 0.55}, "hyperfine_couplings_MHz": [{"atom": "Si91", "isotope": "Si-29", "isotropic": -464.3, "principal_values": [-597.8, -399.1, -396.1]}, {"atom": "Si81", "isotope": "Si-29", "isotropic": -28.8, "principal_values": [-41.5, -23.4, -21.6]}, {"atom": "Si88", "isotope": "Si-29", "isotropic": -28.7, "principal_values": [-41.3, -23.4, -21.5]}, {"atom": "O97", "isotope": "O-17", "isotropic": -25.5, "principal_values": [-38.6, -19.2, -18.5]}], "localised_orbitals": [{"eV": 0.03, "spin": "up", "filling": 1.0, "share_on_the_near_atoms": 0.78, "largest_shares": {"Si91": 0.4, "Si81": 0.08, "Si88": 0.08}}], "included_correction_for_periodic_images_eV": 0.0}], "passivated_in_HSE06": [{"charge": "+1", "net_spin_moment_mu_B": 0, "atoms": [{"atom": "S290", "bonds_angstrom": {"Si96": 2.184, "Si88": 2.188, "Si91": 2.402}, "bond_angles_degrees": [58.8, 103.0, 123.4], "iao_charge": -0.28}, {"atom": "Si91", "bonds_angstrom": {"O97": 1.619, "Si88": 2.261, "Si81": 2.276, "S290": 2.402}, "bond_angles_degrees": [55.9, 104.4, 111.0, 116.4, 120.0, 136.0], "iao_charge": 0.77, "iao_charge_in_the_clean_stack": 0.67}, {"atom": "Si88", "bonds_angstrom": {"S290": 2.188, "Si91": 2.261, "Si80": 2.305, "Si75": 2.311}, "bond_angles_degrees": [65.3, 96.1, 97.3, 122.6, 124.8, 133.0], "iao_charge": 0.08, "iao_charge_in_the_clean_stack": -0.16}, {"atom": "Si96", "bonds_angstrom": {"O99": 1.605, "O107": 1.627, "S290": 2.184, "Si87": 2.492}, "bond_angles_degrees": [94.3, 98.1, 109.7, 110.4, 114.6, 129.7], "iao_charge": 1.21, "iao_charge_in_the_clean_stack": 1.08}], "new_bonds_angstrom": {"Si88–S290": 2.19, "Si91–S290": 2.4, "Si96–S290": 2.18}, "broken_bonds_angstrom": {"Si88–Si96": 3.42}, "largest_move_of_a_host_atom_angstrom": {"within 5 Å": 0.79, "beyond": 0.18}, "included_correction_for_periodic_images_eV": -0.06}, {"charge": "0", "net_spin_moment_mu_B": 1, "atoms": [{"atom": "S290", "bonds_angstrom": {"Si92": 2.158, "Si91": 2.158}, "bond_angles_degrees": [117.1], "iao_charge": -0.41}, {"atom": "Si91", "bonds_angstrom": {"O97": 1.667, "S290": 2.158, "Si81": 2.288, "Si88": 2.302}, "bond_angles_degrees": [100.1, 106.2, 106.5, 108.4, 116.3, 119.8], "iao_charge": 0.76, "iao_charge_in_the_clean_stack": 0.67}, {"atom": "Si93", "bonds_angstrom": {"H104": 1.486, "Si87": 2.318, "Si82": 2.319}, "bond_angles_degrees": [115.1, 116.2, 117.5], "iao_charge": 0.09, "iao_charge_in_the_clean_stack": 0.07}, {"atom": "Si92", "bonds_angstrom": {"O103": 1.665, "S290": 2.158, "Si83": 2.341, "Si84": 2.404}, "bond_angles_degrees": [94.8, 101.7, 103.1, 104.4, 124.3, 131.3], "iao_charge": 0.75, "iao_charge_in_the_clean_stack": 0.58}], "new_bonds_angstrom": {"Si91–S290": 2.16, "Si92–S290": 2.16}, "broken_bonds_angstrom": {"Si92–Si93": 4.09}, "largest_move_of_a_host_atom_angstrom": {"within 5 Å": 1.14, "beyond": 0.58}, "hirshfeld_spins": {"Si93": 0.6}, "hyperfine_couplings_MHz": [{"atom": "Si93", "isotope": "Si-29", "isotropic": -243.6, "principal_values": [-391.1, -170.7, -169.1]}, {"atom": "Si78", "isotope": "Si-29", "isotropic": -44.4, "principal_values": [-53.1, -40.6, -39.4]}, {"atom": "Si77", "isotope": "Si-29", "isotropic": -41.3, "principal_values": [-50.1, -37.5, -36.5]}, {"atom": "H104", "isotope": "H-1", "isotropic": -11.6, "principal_values": [-21.1, -8.4, -5.2]}], "included_correction_for_periodic_images_eV": 0.0}, {"charge": "−1", "net_spin_moment_mu_B": 0, "atoms": [{"atom": "S290", "bonds_angstrom": {"Si91": 2.042}, "iao_charge": -0.68}, {"atom": "Si91", "bonds_angstrom": {"O97": 1.692, "S290": 2.042, "Si81": 2.293, "Si88": 2.312}, "bond_angles_degrees": [99.3, 105.0, 105.4, 106.6, 115.3, 125.7], "iao_charge": 0.73, "iao_charge_in_the_clean_stack": 0.67}], "new_bonds_angstrom": {"Si91–S290": 2.04}, "largest_move_of_a_host_atom_angstrom": {"within 5 Å": 0.28, "beyond": 0.11}, "localised_orbitals": [{"eV": -0.29, "spin": "both", "filling": 1.0, "share_on_the_near_atoms": 0.65, "largest_shares": {"S290": 0.4}}, {"eV": 0.34, "spin": "both", "filling": 1.0, "share_on_the_near_atoms": 0.66, "largest_shares": {"S290": 0.3, "Si81": 0.09, "Si88": 0.07, "Si91": 0.07}}], "included_correction_for_periodic_images_eV": 0.0, "near_atoms_angstrom": {"Si91": [-0.66, -0.51, -0.51], "S290": [0.73, 0.57, 0.52], "O97": [-1.76, -1.6, 0.17], "Si81": [0.74, -1.74, -1.85], "Si88": [-1.96, 1.05, -1.61], "O129": [-1.64, 0.21, 2.54], "O272": [0.28, -1.79, 2.61], "O101": [2.3, -2.46, 0.9], "Si217": [-1.15, -1.22, 3.14], "Si175": [-1.84, 1.8, 2.68], "O205": [-0.43, 2.59, 2.77], "Si119": [1.81, -2.33, 2.43], "O103": [1.85, 3.17, 1.28], "Si84": [3.43, 1.18, -1.41], "Si92": [2.5, 3.05, -0.25], "Si94": [-2.88, -2.7, -0.32], "Si275": [0.52, 3.69, 2.06], "Si73": [-0.6, -3.13, -3.11], "Si80": [-3.34, -0.27, -2.97]}}], "higher_forms_with_the_passivant": {"charge 0": {"r²SCAN": [{"eV_higher": 0.04, "net_spin_moment_mu_B": 1, "new_bonds_angstrom": {"Si91–S290": 2.16, "Si92–S290": 2.16}, "broken_bonds_angstrom": {"Si92–Si93": 4.11}}]}}, "charges_tried_and_not_held_with_the_passivant": {"r²SCAN": {"+2": "a hole lay in the stack's own filled states, wholly or in part"}}, "run_times": ["r²SCAN relaxation in our DFT code, 8 runs (288 to 289 atoms): 144 to 383 s each on 16 vCPUs (AMD EPYC).", "search of the defect's forms with the learned potential PET-MAD, 3 runs (288 to 289 atoms): 210 to 494 s each on 16 vCPUs (AMD EPYC, Intel Xeon).", "r²SCAN single point with a search for lower states in our DFT code (289 atoms): 184 s on 32 vCPUs (AMD EPYC).", "r²SCAN rough single points on the proposed forms in our DFT code, 5 runs (288 to 289 atoms): 39 to 446 s each on 16 vCPUs (AMD EPYC, Intel Xeon, Intel Xeon 6975P-C).", "r²SCAN single point with a search for lower states in our DFT code, 3 runs (288 atoms): 22 to 35 s each on one H200.", "HSE06 relaxation in our DFT code (289 atoms): 481 s on 32 vCPUs (AMD EPYC).", "HSE06 single point with a search for lower states in our DFT code, 4 runs (289 atoms): 68 to 75 s each on one H100.", "HSE06 relaxation in our DFT code, 2 runs (288 atoms): 25 to 31 s each on one H200.", "HSE06 relaxation in our DFT code, 5 runs (288 to 289 atoms): 25 to 59 s each on one H100.", "HSE06 single point with a search for lower states in our DFT code, 3 runs (288 atoms): 68 to 74 s each on one H200.", "HISS single point with a search for lower states in our DFT code, 4 runs (288 to 289 atoms): 100 to 114 s each on one H200.", "TASK single point with a search for lower states in our DFT code, 2 runs (288 atoms): 18 to 39 s each on one H200.", "TASK single point with a search for lower states in our DFT code (289 atoms): 215 s on 32 vCPUs (AMD EPYC).", "TASK single point with a search for lower states in our DFT code, 4 runs (288 to 289 atoms): 21 to 37 s each on one H100.", "r²SCAN relaxation in our DFT code, 19 runs (289 atoms): 14 to 30 s each on one H100.", "relaxations with a learned potential, and not DFT, 6 runs (289 atoms): 6 to 10 s each on one shared H100.", "r²SCAN single point with a search for lower states in our DFT code, 6 runs (289 atoms): 20 to 62 s each on one H100.", "HISS single point with a search for lower states in our DFT code, 3 runs (289 atoms): 87 to 96 s each on one H100."]}